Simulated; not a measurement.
{"formula": "SrCr2O4", "space_group": "P2_1/m", "property": "electric field gradients and quadrupole couplings", "method": {"name": "r²SCAN+U (U = 1 eV on Cr)", "program": "dft", "known_error": "In our tests on 74 crystals, none a known magnet or with a U, 83 quadrupole couplings lay typically 10% from the measured ones, but small ones can be far off, and in four salts with nearly degenerate d orbitals Fe's Mössbauer splittings were mostly 1.6 to 3 times too large."}, "notes": ["The gradients are for atoms at rest. Vzz is the tensor's principal value of largest size. A coupling is the size of eQVzz/h, for the isotope's tabulated quadrupole moment Q (Stone, IAEA, INDC(NDS)-0833, 2021). A site's number counts its element's sites in the structure's order.", "The gradients are those of the magnetic state, whose order, uneven filling of the orbitals or slight distortion can give a site a gradient or an asymmetry that the structure's symmetry forbids. Where it makes a site's atoms differ, the largest is given. An NQR line leaves out the hyperfine field of that order, which would split it.", "The remaining notes are on the crystal's structure and ground state.", "In our tests on oxides, the gap in r²SCAN with a U missed measured ones by 0.5 eV on average, and was about as often too wide as too narrow.", "r²SCAN+U can choose the wrong magnetic order, or give one to a crystal that really has none."], "values": {"sites": {"Sr": {"Vzz_1e21_V_per_m2": -4.31, "asymmetry": 0.48, "isotope": "87Sr", "quadrupole_coupling_size_MHz": 31.8, "highest_NQR_line_MHz": 5.2}, "Cr1": {"Vzz_1e21_V_per_m2": 1.81, "asymmetry": 0.54, "isotope": "53Cr", "quadrupole_coupling_size_MHz": 6.55, "highest_NQR_line_MHz": 3.43}, "Cr2": {"Vzz_1e21_V_per_m2": 3.6, "asymmetry": 0.28, "isotope": "53Cr", "quadrupole_coupling_size_MHz": 13.1, "highest_NQR_line_MHz": 6.61}, "O1": {"Vzz_1e21_V_per_m2": -3.71, "asymmetry": 0.38, "Vzz_axis": "along b", "isotope": "17O", "quadrupole_coupling_size_MHz": 2.29, "highest_NQR_line_MHz": 0.67}, "O2": {"Vzz_1e21_V_per_m2": 3.28, "asymmetry": 0.24, "Vzz_axis": "along b (towards a neighbouring Cr)", "isotope": "17O", "quadrupole_coupling_size_MHz": 2.03, "highest_NQR_line_MHz": 0.602}, "O3": {"Vzz_1e21_V_per_m2": -3.91, "asymmetry": 0.27, "Vzz_axis": "along b", "isotope": "17O", "quadrupole_coupling_size_MHz": 2.42, "highest_NQR_line_MHz": 0.717}, "O4": {"Vzz_1e21_V_per_m2": 2.48, "asymmetry": 0.34, "Vzz_axis": "along b (towards a neighbouring Cr)", "isotope": "17O", "quadrupole_coupling_size_MHz": 1.54, "highest_NQR_line_MHz": 0.451}}}, "structure": {"cell": {"a": 5.809, "b": 3.977, "c": 7.446, "beta": 101.38}, "sites": [["Sr", "2e", 0.2305, 0.25, 0.4267], ["Cr", "2e", 0.348, 0.25, 0.8765], ["Cr", "2e", 0.8457, 0.25, 0.8898], ["O", "2e", 0.0414, 0.25, 0.6984], ["O", "2e", 0.1478, 0.25, 0.0731], ["O", "2e", 0.5585, 0.25, 0.6967], ["O", "2e", 0.6421, 0.25, 0.074]], "relaxed_in": "r²SCAN+U (U = 1 eV on Cr)", "starting_structure": "a calculated one from the Open Quantum Materials Database"}, "ground_state": {"method": "r²SCAN+U", "program": "dft", "energy_above_hull_meV_per_atom": 12, "magnetic_order": "antiferromagnetic"}, "notes_on_the_results": {"notes": ["By Löwdin's projections, O1's p orbital along the axis of Vzz holds 1.74 electrons, and the two across it 1.65 each on average; O2's p orbital along the axis of Vzz holds 1.64 electrons, and the two across it 1.71 each on average; O3's p orbital along the axis of Vzz holds 1.74 electrons, and the two across it 1.64 each on average. These counts move charge from anions to cations, so they compare only between sites with like neighbours, and to about 0.03 electron. In our tests an imbalance of under 0.2 electron followed the gradient poorly.", "The remaining notes are on the crystal's structure and ground state.", "The crystal lies 12 meV per atom above another structure of this formula, a measured one (COD 2002205) in space group Pmmn."]}, "run_times": {"this_property": ["r²SCAN+U single point with electric field gradients (14 atoms, 240 k-points, spin-polarised): 34 s on 16 vCPUs (AMD EPYC).", "r²SCAN+U single point (14 atoms, 240 k-points, spin-polarised): 35 s on 16 vCPUs (AMD EPYC).", "Together these used 18 vCPU-minutes."]}}